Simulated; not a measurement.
{"molecule": "guan", "what": "The cross section and rate for the ionisation of the neutral radical of the N,N'-diisopropyl-2-dimethylamidoguanidinato ligand by electrons, with its polarisability, in the gas", "formula": "C9H20N3", "smiles": "CC(C)[N]C(=NC(C)C)N(C)C", "about": "Each species is calculated as one molecule in vacuum, in its lowest form found. Molecules are chosen to fill series, and some have never been made.", "method": {"structure": "The lowest form found of the neutral, a doublet, from starts that the learned potential OrbMol-v2 proposed. It was relaxed in ωB97X-D3(BJ), in PySCF.", "cross_section": "The binary-encounter-Bethe (BEB) model of Kim and Rudd (Phys. Rev. A 50, 3954), a formula with no fitted constant, on the binding and kinetic energies of Hartree–Fock orbitals from PySCF 2.15.1. Those are in def2-TZVP. The level with the largest share (95%) of the orbital that ωB97X-D3(BJ)'s ion lacks is moved to ωB97M-V's vertical ionisation energy, as is any that lies above that, and the others keep Hartree–Fock's energies, which are often too deep. The rates depend strongly on those levels, so they're rougher than the peak. It's the total over all the ions that a collision gives, but leaves out excitation followed by autoionisation. Orbitals of like energies are listed together.", "on_G₀W₀'s_levels": "The same sum, on ωB97X-D3(BJ)'s orbitals in that basis, with their binding energies from PySCF's G₀W₀ (density-fitted, by analytic continuation), and with no level moved. Each estimates a band of the photoelectron spectrum, without spin–orbit coupling, though beyond about 20 eV a real band often breaks up into satellites. Levels that DFT puts deeper than 40 eV only keep DFT's energies, and are marked so. A level's make-up is Löwdin's, in the free atoms' orbitals. Each spin has levels of its own, which only roughly stand for the ion's multiplets.", "dipole_and_polarisability": "ωB97M-V without its VV10 term, in PySCF, with all electrons in x2c-TZVPPall and diffuse functions. The polarisability is the electronic part alone, from the dipole in small static fields."}, "checks_against_measurements": ["On 13 measured peak cross sections of main-group molecules (etchants, CO2 and halides of Si, Ga, Ge and Sn), BEB on Hartree–Fock's levels is off by a mean of 1.54 Å² (20.6%), and it misses the limits that were set beforehand (20% in values, 50% in their differences, and 85% of those with the right sign). Its mean signed error is -9.8%, and its largest is 3.71 Å². Its differences between related molecules are 38% off, and 10 of the 11 that are clearly not zero have the right sign. On those 13, BEB on G₀W₀'s levels is off by 22.7%, and misses the limits too. On 7 more (alcohols, oxides of nitrogen and C2H2), which are too few to judge, the two are off by 12.5% and 20.6%, or 16.1% and 19.5% with a rough value for SiMe4.", "The rates, and the cross sections away from the peak, aren't checked.", "On 240 measured photoelectron bands up to 20 eV, of 50 small closed-shell molecules with no metal (matched in order), G₀W₀ is off by a mean of 0.24 eV (1.6%) and at most 1.0 eV, which passes the limit of 3% that was set beforehand. On 58 measured first bands of closed shells, many with heavy atoms, G₀W₀ is off by a mean of 0.15 eV (1.3%) and at most 0.5 eV, which passes the limit of 3% that was set beforehand. Radicals' aren't checked.", "On 16 measured polarisabilities (of hydrides, halides, three metallocenes and OsO4), ωB97M-V is off by a mean of 0.31 Å³ (3.6%), which passes the limit of 6% that was set beforehand, as do its trends. It had no case like this one, so this counts as unchecked."], "vertical_ionisation_energy_eV": {"ωB97M-V": 8.17, "PBE0-D3(BJ)": 7.97, "r²SCAN-D4": 7.84, "B2GP-PLYP-D3(BJ)": 8.17}, "Hartree–Fock_orbitals_[binding_eV,kinetic_eV,electrons]": [[9.2, 44.0, 1, "moved to the ionisation energy"], [10.0, 45.4, 1], [10.8, 45.9, 1], [11.0, 47.4, 2], [11.3, 44.9, 1], [11.8, 46.0, 1], [12.1, 37.1, 1], [12.6, 37.8, 1], [13.1, 34.3, 4], [13.4, 33.9, 3], [14.0, 32.7, 4], [14.4, 31.9, 3], [14.5, 27.6, 3], [14.8, 28.3, 3], [14.9, 31.6, 2], [15.4, 29.3, 2], [15.9, 29.9, 2], [16.0, 34.4, 1], [16.4, 29.0, 4], [16.8, 28.9, 1], [17.3, 30.9, 2], [18.4, 33.3, 4], [19.4, 35.8, 2], [21.4, 38.8, 2], [22.1, 40.6, 2], [24.3, 40.5, 2], [25.2, 35.0, 4], [25.8, 37.7, 2], [27.0, 42.5, 1], [27.7, 40.9, 1], [28.5, 38.9, 2], [31.1, 44.7, 1], [32.5, 49.5, 3], [35.3, 48.2, 2], [305.9, 435.9, 18], [423.3, 601.9, 6]], "BEB_cross_section_Å²": {"10 eV": 0.161, "12 eV": 0.606, "15 eV": 2.43, "20 eV": 8.22, "30 eV": 17.5, "50 eV": 25.8, "70 eV": 27.8, "100 eV": 27.5, "200 eV": 22.1, "500 eV": 13.1, "1000 eV": 7.96}, "its_peak": {"eV": 79, "Å²": 28.0}, "BEB_rate_coefficient_for_Maxwellian_electrons_m³_per_s": {"kT = 2 eV": {"value": 4.6e-16, "with_the_methods'_highest_and_lowest_ionisation_energies": [4.6e-16, 5e-16]}, "kT = 3 eV": {"value": 4e-15, "with_the_methods'_highest_and_lowest_ionisation_energies": [4e-15, 4.2e-15]}, "kT = 5 eV": {"value": 2.9e-14, "with_the_methods'_highest_and_lowest_ionisation_energies": [2.9e-14, 3e-14]}, "kT = 10 eV": {"value": 1.7e-13, "with_the_methods'_highest_and_lowest_ionisation_energies": [1.7e-13, 1.7e-13]}}, "on_G₀W₀'s_levels": {"G₀W₀_levels_[binding_eV,kinetic_eV,electrons,make-up]": [[8.5, 46.5, 1, "71% N 2p"], [8.9, 48.6, 2, "75% N 2p"], [9.5, 48.2, 2, "67% N 2p"], [9.9, 48.2, 2, "64% N 2p"], [11.1, 37.7, 1, "65% C 2p, 20% N 2p"], [11.6, 37.5, 1, "67% C 2p"], [12.2, 34.6, 4, "61% C 2p, 29% H 1s"], [12.5, 34.1, 3, "59% C 2p, 30% H 1s"], [13.0, 33.9, 2, "52% C 2p, 32% H 1s"], [13.2, 33.1, 4, "52% C 2p, 34% H 1s"], [13.5, 33.6, 1, "51% C 2p, 32% H 1s"], [13.6, 28.2, 3, "58% C 2p, 37% H 1s"], [13.9, 28.9, 3, "58% C 2p, 36% H 1s"], [13.9, 31.9, 2, "57% C 2p, 31% H 1s"], [14.4, 30.6, 3, "63% C 2p, 22% H 1s"], [14.7, 34.9, 1, "53% C 2p, 24% N 2p"], [15.1, 29.0, 4, "62% C 2p, 25% H 1s"], [15.4, 29.8, 2, "59% C 2p, 24% H 1s"], [15.7, 30.8, 2, "50% C 2p, 29% N 2p"], [16.7, 33.3, 4, "51% C 2p, 23% N 2p"], [17.5, 35.4, 2, "46% C 2p, 20% H 1s"], [19.1, 40.1, 2, "28% C 2p, 25% H 1s"], [19.6, 41.9, 2, "29% C 2s, 24% H 1s"], [21.5, 41.7, 2, "30% C 2s, 24% H 1s"], [22.3, 35.9, 4, "48% C 2s, 33% H 1s"], [22.9, 39.1, 2, "46% C 2s, 30% H 1s"], [23.7, 42.7, 2, "38% C 2s, 22% C 2p"], [24.6, 40.0, 2, "55% C 2s"], [26.9, 48.2, 2, "35% N 2s, 28% C 2s"], [27.6, 49.7, 2, "41% N 2s, 24% C 2p"], [29.8, 48.6, 2, "43% N 2s, 34% C 2s"], [279.9, 435.5, 18, "99% C 1s", "DFT's"], [392.2, 601.3, 6, "100% N 1s", "DFT's"]], "BEB_cross_section_Å²": {"10 eV": 0.326, "12 eV": 1.25, "15 eV": 4.2, "20 eV": 11.3, "30 eV": 21.8, "50 eV": 30.6, "70 eV": 32.4, "100 eV": 31.6, "200 eV": 25.1, "500 eV": 14.7, "1000 eV": 8.9}, "its_peak": {"eV": 74, "Å²": 32.5}, "BEB_rate_coefficient_for_Maxwellian_electrons_m³_per_s": {"kT = 2 eV": 7.8e-16, "kT = 3 eV": 6.2e-15, "kT = 5 eV": 4.1e-14, "kT = 10 eV": 2.2e-13}, "agreement": "Its first level, at 8.47 eV, is 4% above ωB97M-V's vertical ionisation energy. Its peak is 16% above that on Hartree–Fock's levels, and its rate at kT = 3 eV is 55% above theirs."}, "in_ωB97M-V": {"dipole_moment_D": 1.49, "mean_polarisability_Å³": 21.8}, "atoms_in_ωB97X-D3(BJ)_Å": "C 0.000 0.000 0.000; C 1.394 -0.622 0.064; C 1.505 -1.641 1.204; N 2.355 0.445 0.296; C 3.586 0.317 -0.168; N 3.947 -0.777 -0.844; C 5.346 -1.133 -0.995; C 5.624 -1.440 -2.468; C 5.583 -2.368 -0.116; N 4.511 1.348 0.135; C 4.103 2.271 1.184; C 5.025 2.055 -1.034; H -0.761 -0.775 -0.187; H -0.240 0.508 0.948; H -0.060 0.744 -0.809; H 1.617 -1.144 -0.882; H 0.739 -2.424 1.091; H 2.496 -2.118 1.199; H 1.357 -1.147 2.178; H 6.020 -0.334 -0.644; H 5.441 -0.559 -3.103; H 6.671 -1.751 -2.605; H 4.966 -2.250 -2.818; H 6.626 -2.711 -0.215; H 4.911 -3.187 -0.415; H 5.396 -2.134 0.943; H 3.266 2.925 0.876; H 4.968 2.899 1.447; H 3.783 1.713 2.073; H 4.276 2.760 -1.448; H 5.922 2.629 -0.754; H 5.304 1.352 -1.828", "run_times": ["ωB97X-D3(BJ) relaxations of a neutral species, with its vibrations, and its single points in four functionals and with spin–orbit coupling, and its ions at that structure, its Hartree–Fock orbitals and its dipole in small fields, in PySCF (32 atoms): 2,488 s on 16 vCPUs (AMD EPYC).", "ωB97X-D3(BJ) single points of a neutral and its cation, with the neutral's Hartree–Fock orbitals and G0W0 levels, in PySCF (32 atoms): 619 s on 16 vCPUs (AMD EPYC)."]}